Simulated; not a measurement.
{"material": "amorphous Fe₆₂B₂₁Ga₁₇", "nominal_atomic_percent": {"B": 21.0, "Fe": 62.0, "Ga": 17.0}, "how_its_cells_were_made": "The learned potential PET-OMat-S 1.0 cooled 4 melts of about 100 atoms (starting temperature 2400 to 2700 K) at 66 to 74 K/ps, with its pressure corrected to DFT's, to 45% of their starting temperature, and then to 300 K in a few ps. VASP, in r²SCAN at one k-point, with collinear spin from a ferromagnetic start, then relaxed each glass's atoms and volume at 0 K. So fast a quench leaves more disorder than a real glass has, and the composition may really crystallise or unmix.", "cell": "Number 4 of 4. One cell's values scatter about the glass's.", "atoms_in_the_cell": {"B": 21, "Fe": 62, "Ga": 17}, "structure": {"method": "A learned potential's quench, relaxed in r²SCAN by VASP.", "cubic_cell_side_angstrom": 10.331, "positions_angstrom": {"B": [[0.49, 7.11, 7.5], [7.07, 9.06, 8.74], [1.48, 4.91, 9.48], [9.5, 6.73, 3.53], [7.54, 6.08, 8.97], [6.59, 0.24, 3.38], [6.23, 8.09, 1.14], [5.6, 7.62, 2.79], [3.75, 8.01, 8.05], [7.36, 0.8, 6.63], [3.28, 9.41, 2.18], [0.27, 5.65, 2.4], [5.39, 0.67, 0.27], [4.09, 7.14, 9.48], [4.22, 0.37, 9.34], [6.21, 7.36, 5.98], [2.84, 6.5, 2.13], [3.9, 9.7, 5.27], [2.98, 5.85, 3.86], [2.25, 2.84, 7.07], [8.18, 5.81, 0.3]], "Fe": [[8.63, 0.81, 2.66], [3.05, 3.97, 8.54], [2.67, 1.41, 8.59], [2.75, 9.03, 9.62], [7.05, 2.65, 7.54], [8.86, 10.16, 8.63], [4.5, 2.48, 9.88], [3.95, 10.01, 7.41], [0.55, 3.1, 8.65], [1.29, 7.1, 3.36], [9.91, 8.92, 3.5], [0.67, 3.01, 5.87], [9.02, 1.77, 6.24], [2.06, 4.64, 2.36], [9.53, 7.14, 1.45], [5.78, 4.49, 8.65], [4.4, 2.45, 7.13], [1.25, 5.01, 7.21], [7.14, 6.36, 2.1], [4.33, 8.01, 6.17], [8.0, 7.69, 4.96], [3.28, 0.55, 0.85], [9.76, 9.36, 6.25], [9.87, 5.87, 9.08], [6.1, 0.57, 8.36], [8.04, 2.92, 1.77], [6.92, 9.15, 6.72], [3.65, 7.97, 3.58], [7.15, 2.06, 4.53], [7.99, 10.17, 4.81], [5.29, 9.66, 2.01], [2.78, 1.21, 5.73], [1.37, 6.41, 0.67], [5.86, 6.4, 10.32], [2.14, 6.7, 8.69], [4.98, 6.13, 4.75], [8.84, 4.87, 2.7], [3.59, 5.26, 0.18], [7.62, 8.75, 2.59], [4.71, 5.7, 2.44], [7.87, 7.85, 10.18], [3.02, 4.2, 5.55], [8.13, 4.05, 9.4], [1.53, 8.65, 1.55], [5.78, 8.88, 4.45], [2.33, 6.71, 5.74], [7.29, 10.12, 0.38], [7.26, 5.79, 6.9], [0.25, 0.78, 4.67], [10.28, 7.13, 5.54], [6.89, 2.13, 10.04], [5.28, 8.98, 9.78], [5.91, 1.75, 2.12], [9.57, 9.59, 1.05], [8.62, 7.67, 7.73], [0.95, 0.36, 9.93], [5.5, 0.74, 5.65], [1.77, 8.87, 7.36], [0.81, 4.95, 4.4], [5.91, 7.35, 8.1], [3.99, 7.76, 1.1], [4.58, 2.89, 4.26]], "Ga": [[8.54, 5.22, 5.0], [1.73, 9.11, 4.8], [1.99, 2.76, 0.34], [0.21, 8.28, 9.53], [0.66, 0.87, 7.36], [6.09, 4.16, 0.79], [3.93, 3.21, 1.91], [10.14, 4.22, 0.7], [9.15, 4.08, 7.17], [1.96, 2.6, 3.78], [4.11, 5.75, 7.27], [0.97, 0.64, 2.25], [5.82, 4.07, 5.96], [9.26, 1.64, 0.08], [3.98, 0.7, 3.51], [6.5, 4.22, 3.37], [9.52, 2.87, 3.86]]}}, "density": {"method": "The volume that VASP's r²SCAN gave after the learned potential's quench.", "known_error": "Against 31 measured amorphous metals it was 3% high on average, and its root-mean-square error in a change was 9%.", "g_per_cm3": 7.34}}